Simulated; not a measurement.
{"formula": "Sr2TiO4", "space_group": "I4/mmm", "property": "point defect", "of": {"defect": "Al on Ti's site"}, "method": {"name": "HSE06 supercell at one k-point, with the atoms held where r²SCAN left them after a search in PBEsol, and corrected for its size", "program": "VASP 6.6.1, with our DFT code for the band gap and the permittivities, and pydefect 0.10.1 for the correction", "known_error": "Only two deep acceptors' levels were checked, which were 0.06 and 0.13 eV deeper than measured; it binds localised holes less deeply than our study in r²SCAN, by up to 2 eV in the widest gaps."}, "notes": ["Charges from +3 to −1 were calculated, in a supercell of 63 atoms whose images lie 10.4 Å apart. There, at one mean-value k-point, away from Γ, VASP relaxed twelve defect structures with PBEsol, and then, with r²SCAN, the best at each charge that the defect held. A relaxation stops, often at its first step in the second functional, once it is predicted to gain under 4 meV more in the first or 8 meV in the second, and that gain is counted. One that runs out of steps may have up to 50 meV left. The size correction (after Kumagai and Oba) uses a static permittivity of 19 to 80 by axis.", "This Al has no valence electron left to give once the defect's charge is −1, so at +1 the further holes are on the host's atoms, some of which may have formed a new bond. Only the nearest neighbours are listed, so longer bonds may be left out.", "The remaining notes are on the crystal's structure and ground state.", "The gap in r²SCAN is typically 20 to 30% too narrow, by our tests."], "caution": "Some of these results are doubtful; see the notes after them.", "values": {"host_band_gap_eV": 3.52, "stable_charges": [1, 0, -1], "further_charges_may_be_stable": true, "transition_levels": [{"charges": "+1/0", "above_valence_band_eV": 0.24, "below_conduction_band_eV": 3.28}, {"charges": "0/-1", "above_valence_band_eV": 0.57, "below_conduction_band_eV": 2.95}]}, "structure": {"cell": {"a": 3.889, "c": 12.584}, "sites": [["Sr", "4e", 0, 0, 0.3547], ["Ti", "2a", 0, 0, 0], ["O", "4c", 0, 0.5, 0], ["O", "4e", 0, 0, 0.1579]], "relaxed_in": "r²SCAN", "starting_structure": "a measured one from the Crystallography Open Database"}, "ground_state": {"method": "r²SCAN", "program": "our DFT code", "energy_above_hull_meV_per_atom": 0, "magnetic_order": "none"}, "notes_on_the_results": {"notes": ["VASP then ran HSE06 on three of the defect's structures and on the perfect cell, with the atoms held. Those are the states that were stable in r²SCAN or might become so, and the hybrid hasn't tested any other charge. The valence-band top is the perfect cell's highest level, moved by r²SCAN's step from its k-point to the true top, and the gap of 3.5 eV is HSE06's by our DFT code.", "As the Fermi level rises through the gap, the defect's charge goes from +1 to 0, then −1. (+1/0) lies 0.24 eV above the valence-band top and 3.28 eV below the conduction-band bottom. (0/−1) lies 0.57 eV above the valence-band top and 2.95 eV below the conduction-band bottom.", "Counting from the valence-band top, the study from r²SCAN's energies, in the same gap, has (0/−1) at 0.86 eV. That study's energy at a charge of 0 isn't plain r²SCAN's, whose self-interaction tends to spread a carrier. The trapped hole's energy is taken from its orbital, as calculated in the same structure without that carrier.", "At a charge of −1, it has 6 O at 1.92 to 1.98 Å, where Ti had 6 O at 1.94 to 1.99 Å. At a charge of 0, with one unpaired electron and 63% of the atoms' spin on one O, it has 6 O at 1.89 to 1.98 Å, where Ti had 6 O at 1.94 to 1.99 Å. At a charge of +1, it has 6 O at 1.80 to 1.97 Å, where Ti had 6 O at 1.94 to 1.99 Å.", "At a charge of +1, HSE06 leaves a force of 0.9 eV/Å, net of any in the perfect cell, on an atom, so that state might gain up to some tenths of an eV by relaxing. With self-interaction taken out, the study in r²SCAN traps a hole 0.86 eV from the valence-band top, at a charge of 0. Methods can differ by half an eV or more on such a carrier, even on one structure.", "No starting structure put a second hole into the first one's distortion, so a state with two may lie lower than any here, which would deepen its level or add one.", "In the study in r²SCAN, the last hole at a charge of +1 is bound hardly more deeply, if at all, than one that traps itself in the perfect crystal, which gains 0.52 eV with its self-interaction avoided. So it may belong or pass to the host, and that charge may not be stable. In such a compound of Ti, HSE06's gap may be too wide as well as too narrow, and the levels' depths err with it.", "The remaining notes are on the crystal's structure and ground state.", "Learned potentials relaxed some other structures of this formula and put them higher, and DFT didn't calculate them, so one may still be lower."]}, "run_times": {"this_property": ["Our DFT code, r²SCAN single point (7 atoms, 100 k-points): 4 s on 4 vCPUs (Intel Xeon 6975P-C).", "Our DFT code, HSE06 single point with band energies (7 atoms, 147 k-points, bands at 4 k-points): 29 s on 16 vCPUs (AMD EPYC).", "Our DFT code, r²SCAN single point with band energies (7 atoms, 243 k-points, bands at 4 k-points): 5 s on 4 vCPUs (AMD EPYC).", "Our DFT code, r²SCAN DFPT Γ-point phonons, permittivity and Born charges with their ground state (7 atoms, 147 k-points, further k-points of its own for the field's response): 22 s on 4 vCPUs (Intel Xeon 6975P-C).", "pydefect, finite-size charge corrections, 21 runs: 2 to 3 s each on 4 vCPUs (AMD EPYC), summing to 47 s.", "Its runs, timed or not, include those on the perfect crystal, and the semilocal search for the defect's structures."]}}